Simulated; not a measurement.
{"formula": "Co2Ge3Se3", "space_group": "R-3", "property": "Bader charges", "method": {"name": "r²SCAN, with Bader's analysis of the density", "program": "our DFT code", "known_error": "In our tests on over 100 crystals, our DFT code's and VASP's mean charges of an element differed by 0.01 e in the median, and by about 0.3 e at most, in perchlorates, where our DFT code's match a calculation with all the electrons."}, "notes": ["A Bader charge is not an oxidation state: in a salt it's usually smaller, and in an alloy it also counts how the atoms share the space.", "Our own script averages the atoms' charges, and gives any maximum of the density on a bond between two like atoms of a non-metal or metalloid to those atoms."], "values": {"mean_charges_e": {"Co": 0.08, "Ge": 0.49, "Se": -0.54}, "mean_basin_volumes_Å3": {"Co": 11.9, "Ge": 17.1, "Se": 22.4}}, "structure": {"cell": {"a": 11.719, "c": 14.382}, "sites": [["Co", "6c", 0, 0, 0.2499], ["Co", "18f", 0.0009, 0.5001, 0.2517], ["Ge", "18f", 0.004, 0.167, 0.8396], ["Ge", "18f", 0.0575, 0.7864, 0.4433], ["Se", "18f", 0.0186, 0.1803, 0.3344], ["Se", "18f", 0.0541, 0.601, 0.6006]], "relaxed_in": "r²SCAN", "starting_structure": "a calculated one from the Materials Project"}, "ground_state": {"method": "r²SCAN", "program": "our DFT code", "energy_above_hull_meV_per_atom": 0, "magnetic_order": "none"}, "notes_on_the_results": {"notes": ["The remaining notes are on the crystal's structure and ground state.", "At its size, the gap in r²SCAN is typically 20 to 40% too narrow, by our tests, and can be under half the real one."]}, "run_times": {"this_property": ["Our DFT code, r²SCAN single point with Bader charges (32 atoms, 81 k-points): 37 s on 16 vCPUs (AMD EPYC)."]}}